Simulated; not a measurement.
{"step": "COOH* → CO2* + H*", "face": "Rh(111)", "about": "Part of a network of reactions for the thermal atomic layer deposition of Rh on itself. The slab was cut from the crystal at rev-vdW-DF2's lattice (a = 3.811 Å), and is 6.6 Å thick, with its lowest 50% of atoms held. In rev-vdW-DF2's tests of this slab with Cl, CO and an adatom, a finer k-mesh than the energies' moved an energy of adsorption by up to 0.01 eV (0.6%), a wider cell (where the site was the same) by 0.04 eV (2.1%), and more held layers by 0.06 eV (3.0%), where the percentages are of those energies' mean size. The clean slab has no moment in rev-vdW-DF2, but r²SCAN+rVV10 has a magnetic state that is 3 meV an atom lower, which isn't used.", "method": "Plane-wave PAW DFT in our DFT code. rev-vdW-DF2 made the structures and vibrations, from starts that learned potentials proposed, and r²SCAN+rVV10, optB88-vdW and RPBE are single points on those structures. optB88-vdW is close kin to rev-vdW-DF2, so their agreement shows little, and RPBE has no dispersion, so it binds large fragments too weakly. A star marks what is adsorbed. Each fragment is alone in its cell on a clean face, where a film that grows is crowded and rough. Energies are electronic, with no zero-point energy unless they say so. The slab is Rh64, with its lowest 32 atoms held, in a cell of 1.01 nm² by 22.5 Å, with a dipole correction. Its k-mesh is 2×2 shifted for structures and 3×3 shifted for energies, which are extrapolated from a Gaussian smearing of 0.2 eV. Each energy had a search for lower electronic states. rev-vdW-DF2's also tested for a magnet, and the other methods have spin only where it found one. Wavenumbers are with the slab held still, so by the reduced mass the stretch of a bond to one of its atoms is too low, by up to about half where that atom is much the lighter. Reactants and products are each at their lowest found, and apart, from runs that aren't among those timed here. Atoms count as bonded within 1.22 times the sum of their covalent radii plus 0.1 Å, and hollows of different stacking aren't told apart.", "search": "The learned potential PET-MAD began 18 scans and 40 guesses with the bonds half made, and refined the lowest, which it also tried at 24 other places. Another learned potential climbed from 32 copies of the lowest tops. DFT tried 2 of the lowest paths, and a lower one may exist. Moves between sites and conformers are taken to be faster than the step. One calculator jumped between all these structures, which is the likely cause of any warning on its trajectory's energy.", "known_errors": ["Against 15 barriers of small molecules on Ru, Rh, Ir and NiAl, derived from measurements (three are those of functionals that match molecular beams, one of them RPBE), the mean absolute error was 0.41 eV (46% of the mean size) in rev-vdW-DF2, 0.50 (55%) in r²SCAN+rVV10, 0.35 (39%) in optB88-vdW and 0.16 (18%) in RPBE. On average rev-vdW-DF2 put the 7 from the gas 0.56 eV (77%) too low, the 5 splittings on the surface 0.29 eV (31%) too low and the 3 recombinations 0.28 eV (22%) too high. In rev-vdW-DF2, 29 differences between them of over 0.2 eV (0.87 on average) were 58% off, and 86% had the right sign. So rev-vdW-DF2 missed our pass mark (0.2 eV and 25%, with differences under 50% off and 85% right in sign). RPBE met it. Trends between faces are barely tested. No measured case had a halogen, a precursor or a large ligand, or was on Mo or a silicide.", "A random 162 steps were searched again on PET-MAD alone, about three times as hard and from another seed. In rev-vdW-DF2 its top was over 0.1 eV lower (about 14% of a typical barrier) in 24, and that much higher in 11. Only 10 of the lower ones were converged saddles that lead to the products, and those were at most 0.5 eV lower.", "As a test of the program alone, VASP made r²SCAN+rVV10 single points on the same structures for 1099 steps of smaller fragments without spin. Its barriers differed from our DFT code's by a mean 0.004 eV (0.6% of their mean size), and by at most 0.03."], "outcome": "The top is a saddle that was converged on DFT's forces, with a negative curvature along its mode. DFT relaxations from its two sides gave the structures before and after it. Those could stop at 0.05 eV/Å, so either may be a shelf and no true minimum.", "top_above_the_reactants_eV": {"rev-vdW-DF2": 0.96, "r²SCAN+rVV10": 1.05, "optB88-vdW": 0.98, "RPBE": 1.06, "range": "0.10 eV, 10% of their mean size (0.09 eV without RPBE)"}, "reaction_energy_eV": {"rev-vdW-DF2": 0.13, "r²SCAN+rVV10": 0.21, "optB88-vdW": 0.09, "RPBE": -0.26, "range": "0.47 eV, 272% of their mean size (0.12 eV without RPBE)", "signs": "differ, but only by RPBE's"}, "rates": {"about": "By transition-state theory, at kT/h over the highest in free energy of the top and the two sides, with no tunnelling, diffusion or count of equivalent paths. Where two fragments meet, a constant is per site, and is to be multiplied by both coverages. The adsorbate's atoms vibrate harmonically on a rigid slab, with imaginary modes and those under 50 cm⁻¹ raised to that, which understates the entropy of what is loosely bound.", "°C": [200, 300, 400], "forward": {"rev-vdW-DF2_zero_point_change_to_the_top_eV": -0.23, "rev-vdW-DF2_prefactor_over_the_top_at_300_°C_per_s": "6.5e+12", "log10_rate_constant_per_s": {"rev-vdW-DF2": [4.9, 6.4, 7.4], "r²SCAN+rVV10": [4.0, 5.6, 6.7], "optB88-vdW": [4.7, 6.2, 7.2], "RPBE": [3.9, 5.5, 6.7], "range": [1.0, 0.9, 0.7], "range_without_RPBE": [0.9, 0.8, 0.7]}}, "backward": {"rev-vdW-DF2_zero_point_change_to_the_top_eV": -0.08, "rev-vdW-DF2_prefactor_over_the_top_at_300_°C_per_s": "5.6e+10", "log10_rate_constant_per_s": {"rev-vdW-DF2": [2.8, 4.2, 5.2], "r²SCAN+rVV10": [2.7, 4.1, 5.1], "optB88-vdW": [2.2, 3.7, 4.7], "RPBE": [-2.4, -0.1, 1.5], "range": [5.2, 4.3, 3.7], "range_without_RPBE": [0.6, 0.5, 0.5]}}}, "in_rev-vdW-DF2": {"apart": {"COOH*": "O to 1 Rh; C to 1 Rh", "H*": "H to 3 Rh", "CO2*": "no bond to the slab"}, "along_the_path": {"before": {"eV_against_the_top_on_the_structures_mesh": -0.97, "parting_O3–H4_Å": 0.98, "bonded": "O to 1 Rh; C to 1 Rh"}, "top": {"eV_against_the_top_on_the_structures_mesh": 0.0, "parting_O3–H4_Å": 1.46, "bonded": "O to 1 Rh; C to 1 Rh; H to 1 Rh"}, "after": {"eV_against_the_top_on_the_structures_mesh": -0.75, "parting_O3–H4_Å": 2.73, "bonded": "O to 1 Rh; C to 1 Rh; H to 3 Rh"}}, "at_the_top": {"bonds_to_the_slab_Å": {"O1–Rh(s)": [2.12], "C2–Rh(s)": [2.04], "H4–Rh(s)": [1.72]}, "own_bonds_Å": {"O1–C2": 1.27, "C2–O3": 1.26}, "bader_charge_e": -0.39, "bader_charges_e": {"O1": -1.02, "C2": 1.43, "O3": -1.01, "H4": 0.22}, "work_function_eV": {"clean": 5.43, "with_it": 5.9}, "d_band_centre_of_the_bonded_atoms_when_clean_eV": -1.77, "largest_move_of_a_slab_atom_Å": 0.08, "wavenumbers_cm-1": "957i 83 113 188 323 373 425 520 702 929 1171 1522", "structure_Å": "O1 0.00 0.00 2.08; C2 0.25 -1.23 1.84; O3 0.09 -2.21 2.61; H4 0.05 -3.28 1.62; Rh(s) -0.17 0.70 0.08; Rh(s) 1.16 -1.65 0.07; Rh(s) -0.18 -4.00 0.07"}}, "run_times": ["a search for a fragment's poses with the learned potential PET-MAD (68 atoms): 197 s on 16 vCPUs (AMD EPYC).", "a search for a step's saddles with the learned potential PET-MAD (68 atoms): 427 s on 16 vCPUs (AMD EPYC).", "rev-vdW-DF2 search for a saddle and its ends in our DFT code, with the learned potential PET-MAD choosing the steps (68 atoms): 442 s on 16 vCPUs (AMD EPYC).", "rev-vdW-DF2 relaxation of a slab in our DFT code (64 atoms): 27 s on 16 vCPUs (AMD EPYC).", "rev-vdW-DF2 single point on a slab in our DFT code, with a search for lower electronic states, 3 runs (64 to 68 atoms): 21 to 254 s each on 16 vCPUs (AMD EPYC).", "r²SCAN+rVV10 single point on a slab in our DFT code, with a search for lower electronic states, 2 runs (64 to 68 atoms): 103 to 121 s each on 16 vCPUs (AMD EPYC).", "optB88-vdW single point on a slab in our DFT code, with a search for lower electronic states, 2 runs (64 to 68 atoms): 43 to 52 s each on 16 vCPUs (AMD EPYC).", "RPBE single point on a slab in our DFT code, with a search for lower electronic states, 2 runs (64 to 68 atoms): 26 to 34 s each on 16 vCPUs (AMD EPYC).", "searches for saddles and their ends with a learned potential, and not DFT (68 atoms): 14 s on one shared H100.", "rev-vdW-DF2 force constants of an adsorbate by finite differences in our DFT code (68 atoms): 282 s on 16 vCPUs (AMD EPYC)."]}